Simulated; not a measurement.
{"formula": "SrGaAsO", "space_group": "P6_3mc", "property": "spin–orbit splittings at the band edges", "method": {"name": "r²SCAN with spin–orbit coupling", "program": "dft", "known_error": "In our tests on 11 semiconductors with no atom heavier than tellurium, r²SCAN's split-off energies were typically 5% under the measured ones (in Carrier and Wei, arXiv:cond-mat/0403409), while its gaps are usually too narrow, and its spin splittings have had only one test against measurement (Sakano et al., arXiv:1205.3005)."}, "notes": ["The bands, and so the gap, were made self-consistent with spin–orbit coupling, with no atom moved.", "The remaining notes are on the crystal's structure and ground state.", "The gap in r²SCAN is typically 20 to 30% too narrow, by our tests."], "structure": {"cell": {"a": 4.024, "c": 11.828}, "sites": [["Sr", "2b", "1/3", "2/3", 0], ["Ga", "2a", 0, 0, 0.2206], ["As", "2b", "1/3", "2/3", 0.2951], ["O", "2a", 0, 0, 0.0636]], "relaxed_in": "r²SCAN", "starting_structure": "a calculated one from the Alexandria database"}, "values": {"r²SCAN_gap_without_the_coupling_eV": 1.78, "r²SCAN_gap_with_the_coupling_eV": 1.68, "valence_top_at": "Γ", "conduction_bottom_at": "Γ", "valence_spin_splitting_meV": 0, "valence_spin_splitting_coefficient_α_eV_Å": "under 0.05", "conduction_spin_splitting_meV": 0, "conduction_spin_splitting_coefficient_α_eV_Å": 0.24}, "ground_state": {"method": "r²SCAN", "program": "dft", "energy_above_hull_meV_per_atom": 0, "magnetic_order": "none"}, "notes_on_the_results": {"notes": ["Without the coupling, neither edge is a threefold level that lies clear of the other bands, so no split-off energy is given.", "Spins at the valence edge: the band's two branches lie within 1 meV of each other. Near Γ they have no splitting that is linear in k, or one with a coefficient under 0.05 eV Å.", "Spins at the conduction edge: the band's two branches lie within 1 meV of each other. Near Γ they part by 2αk, with a linear coefficient α of 0.24 eV Å across [0 0 1] and next to nothing along it. The spins circle round the point at right angles to k, in Rashba's pattern. Their component along any one axis makes up at most 50% of their squared length, with each direction of k weighted by its splitting squared. Rashba's pattern makes up 100% of the spins' squared length, with the same weights."]}, "run_times": {"this_property": ["r²SCAN+SOC single point with band energies (8 atoms, 72 k-points, with a search for the band edges over many further k-points): 13 s on 16 vCPUs (AMD EPYC)."]}}